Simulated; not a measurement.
{"material": "amorphous Hf₀.₉Pr₀.₁O₁.₉₅ on GaN", "family": "amorphous insulators on GaN and silicon carbide", "design": {"channel": "GaN", "host": "Hf", "guest": "Pr", "share": 0.1, "nitrogen": 0}, "what": "one cell of amorphous Hf₀.₉Pr₀.₁O₁.₉₅", "formula": "Hf32Pr4O70", "method": "Quenched from the melt with the learned potential PET-MAD, which also gave the vibrations, and relaxed with its cell in r²SCAN (our DFT code). The gap with vibrations is from one snapshot, so its difference from the gap at rest is noisy. A gap is at Γ. It passes over one filled level for every 20 anions, and up to as many empty ones that are spread over fewer than ten atoms. The optical permittivity is from r²SCAN in VASP.", "check_against_measurements": {"summary": "Barriers for holes were compared with 18 photoemission values from three groups, mostly of simple oxides on GaN. A change of insulator within one group's values was 0.63 eV off, against 1.03 eV for predicting no change, but among the metal oxides alone it was hardly better than predicting no change. Barriers for electrons failed the same check (1.6 eV off, no better than no change), and oxynitrides, the interface's own dipole and the other properties are unchecked.", "properties": {"barrier for holes": {"bar": "missed, with an error in a change of 0.63 eV, where 0.5 was allowed and predicting no change gives 1.03", "least_change_taken_as_resolved": "0.65 eV"}}, "failed": {"barrier for electrons": "an error in a change of 1.63 eV, against a bar of 0.50 and 1.60 for predicting no change"}}, "known_limit": "Against 12 measured cases on GaN and SiC, ten of this method's conduction edges were within about 0.8 eV, as often high as low. MgO's was about 3 eV too low, and that of an oxide of Al and Ti 1.5 eV too high. So a change in the barrier for electrons between insulators was no better than predicting none. Where our DFT code holds a lanthanide's 4f shell in the core, it uses pslibrary's PAW files with an added f projector. That projector was set by agreement with VASP, so a repeat in VASP isn't wholly independent.", "caveats": ["The learned potential treated Pr as La. DFT has Pr with its 4f shell in the core, so the edges leave out any 4f levels.", "By our own rule, a cell is partly crystallised if its cations' strongest Bragg peak is over half a perfect crystal's. Glassy ones have 0.15 to 0.4 of it, and some lie between.", "The hybrid's gaps of these glasses can miss those of real films by about 2 eV either way. Silica's is 9.9 eV against a measured 8.9 (Afanas'ev and Stesmans, 2000), and MgO's barriers on GaN are 2.3 eV for holes and 0.1 for electrons, against a measured 1.2 and 2.8 (Supardan and colleagues, 2019)."], "quench_ps": 13.8, "partly_crystallised": false, "density_g_cm3": 9.137, "optical_permittivity_zz": 4.29, "gap_ev": {"r2scan": 4.573, "hse06": 5.645, "dielectric_dependent_pbe0": 6.249, "dielectric_dependent_pbe0_with_vibrations": 5.779}, "cations": {"Hf": {"anions_around": 6.656, "median_bond_angstrom": 2.124}, "Pr": {"anions_around": 8.0, "median_bond_angstrom": 2.501}}, "largest_force_left_ev_angstrom": 0.043, "structure_from_learned_potential": {"lattice_angstrom": [[11.074, 0.0, 0.0], [0.0, 11.074, 0.0], [0.0, 0.0, 11.074]], "sites_fractional": [["O", 0.8563, 0.9346, 0.5564], ["O", 0.6265, 0.4324, 0.5831], ["O", 0.5677, 0.1628, 0.4702], ["O", 0.0855, 0.5302, 0.0276], ["O", 0.9966, 0.0602, 0.7476], ["O", 0.5818, 0.2628, 0.2452], ["Pr", 0.293, 0.5992, 0.0025], ["Pr", 0.9667, 0.739, 0.5613], ["Hf", 0.0416, 0.5658, 0.8517], ["O", 0.8299, 0.1547, 0.4727], ["Hf", 0.9562, 0.0267, 0.403], ["O", 0.5633, 0.5079, 0.3456], ["O", 0.9314, 0.8219, 0.7774], ["Hf", 0.2662, 0.9578, 0.5172], ["Hf", 0.7761, 0.4982, 0.6611], ["O", 0.7154, 0.8622, 0.854], ["Hf", 0.4197, 0.2211, 0.5805], ["O", 0.1959, 0.5109, 0.7605], ["O", 0.9876, 0.9739, 0.228], ["O", 0.2953, 0.1462, 0.4513], ["Hf", 0.6933, 0.0286, 0.4797], ["Hf", 0.5115, 0.9313, 0.6885], ["Hf", 0.5806, 0.6216, 0.1866], ["O", 0.2096, 0.1162, 0.2168], ["O", 0.3818, 0.8209, 0.5853], ["O", 0.231, 0.3386, 0.013], ["Hf", 0.2851, 0.7032, 0.6879], ["O", 0.1484, 0.7172, 0.8497], ["O", 0.329, 0.3597, 0.6578], ["O", 0.7814, 0.9699, 0.3321], ["Hf", 0.3756, 0.4897, 0.3279], ["O", 0.8714, 0.3837, 0.0463], ["O", 0.6647, 0.0238, 0.6592], ["O", 0.6733, 0.7237, 0.3073], ["Pr", 0.0447, 0.5928, 0.2429], ["O", 0.9664, 0.5462, 0.6799], ["Hf", 0.4802, 0.4673, 0.7196], ["O", 0.731, 0.1567, 0.0343], ["O", 0.0259, 0.146, 0.0431], ["Hf", 0.5671, 0.7297, 0.8612], ["O", 0.775, 0.383, 0.3321], ["O", 0.8965, 0.7013, 0.1254], ["O", 0.7458, 0.6456, 0.5549], ["Hf", 0.1322, 0.4635, 0.5755], ["Hf", 0.5686, 0.7023, 0.4985], ["Hf", 0.733, 0.3033, 0.156], ["Hf", 0.3825, 0.03, 0.9403], ["O", 0.2056, 0.9679, 0.9434], ["O", 0.8688, 0.6131, 0.8941], ["O", 0.3842, 0.0487, 0.6345], ["Hf", 0.8192, 0.808, 0.253], ["O", 0.3393, 0.3212, 0.2324], ["Hf", 0.7415, 0.4942, 0.9592], ["Hf", 0.3342, 0.7875, 0.2294], ["O", 0.101, 0.2987, 0.6596], ["O", 0.0935, 0.9351, 0.4708], ["O", 0.9982, 0.4746, 0.4494], ["O", 0.5802, 0.8852, 0.4853], ["O", 0.5382, 0.0629, 0.8464], ["O", 0.1649, 0.8042, 0.1651], ["O", 0.977, 0.9209, 0.9868], ["O", 0.1874, 0.8708, 0.6775], ["Hf", 0.1433, 0.9778, 0.1166], ["Hf", 0.845, 0.7881, 0.9686], ["O", 0.8007, 0.1427, 0.8018], ["O", 0.6375, 0.5492, 0.7995], ["O", 0.4478, 0.1582, 0.0547], ["O", 0.9474, 0.7433, 0.3612], ["O", 0.8624, 0.1926, 0.2306], ["O", 0.2966, 0.1603, 0.843], ["Hf", 0.4177, 0.3347, 0.055], ["Pr", 0.4288, 0.0972, 0.2613], ["O", 0.4322, 0.5901, 0.5904], ["O", 0.4406, 0.6821, 0.3439], ["O", 0.2552, 0.603, 0.2328], ["O", 0.8627, 0.343, 0.5938], ["O", 0.0593, 0.3569, 0.2401], ["O", 0.6674, 0.6723, 0.0071], ["Hf", 0.0869, 0.9161, 0.8204], ["O", 0.5371, 0.2777, 0.7254], ["O", 0.5846, 0.7611, 0.6844], ["Hf", 0.8714, 0.0611, 0.1014], ["O", 0.1709, 0.6453, 0.5618], ["Hf", 0.6423, 0.2079, 0.8632], ["O", 0.4477, 0.7259, 0.0961], ["O", 0.3395, 0.9172, 0.358], ["O", 0.4361, 0.8653, 0.8486], ["O", 0.393, 0.4112, 0.8844], ["O", 0.4363, 0.3493, 0.4484], ["Hf", 0.936, 0.2593, 0.7415], ["Hf", 0.9167, 0.3131, 0.4113], ["Hf", 0.6143, 0.3484, 0.4155], ["Hf", 0.824, 0.9706, 0.7352], ["O", 0.3509, 0.9509, 0.1185], ["Hf", 0.0464, 0.3263, 0.0584], ["O", 0.0401, 0.3519, 0.8675], ["O", 0.0498, 0.1834, 0.4142], ["O", 0.6962, 0.4912, 0.1381], ["O", 0.7718, 0.9019, 0.0979], ["O", 0.6073, 0.3478, 0.9841], ["O", 0.411, 0.632, 0.8199], ["Hf", 0.2308, 0.3214, 0.8172], ["O", 0.4444, 0.4965, 0.139], ["Hf", 0.1942, 0.2584, 0.3295], ["O", 0.794, 0.3755, 0.8127], ["O", 0.225, 0.4245, 0.4218]]}, "structure_after_r2scan": {"lattice_angstrom": [[11.285, -0.322, -0.264], [-0.322, 11.106, -0.076], [-0.264, -0.076, 10.739]], "sites_fractional": [["O", 0.8552, 0.9192, 0.5504], ["O", 0.6182, 0.4819, 0.5916], ["O", 0.6034, 0.1612, 0.4296], ["O", 0.0732, 0.5263, 0.0156], ["O", 0.992, 0.0561, 0.7437], ["O", 0.5627, 0.2826, 0.2232], ["Pr", 0.2923, 0.5684, 0.9997], ["Pr", 0.9699, 0.7356, 0.5584], ["Hf", 0.039, 0.596, 0.8483], ["O", 0.8562, 0.1471, 0.528], ["Hf", 0.9639, 0.0277, 0.425], ["O", 0.5711, 0.5117, 0.3604], ["O", 0.9398, 0.8166, 0.7766], ["Hf", 0.2712, 0.9604, 0.5146], ["Hf", 0.7783, 0.5174, 0.6829], ["O", 0.7131, 0.8515, 0.8411], ["Hf", 0.384, 0.219, 0.6138], ["O", 0.1664, 0.4946, 0.787], ["O", 0.9848, 0.9654, 0.2412], ["O", 0.2821, 0.1461, 0.458], ["Hf", 0.6972, 0.0222, 0.4703], ["Hf", 0.5231, 0.9153, 0.6752], ["Hf", 0.5841, 0.6249, 0.1842], ["O", 0.2147, 0.1099, 0.2146], ["O", 0.3733, 0.8229, 0.5798], ["O", 0.2204, 0.3387, 0.0186], ["Hf", 0.2862, 0.7331, 0.7075], ["O", 0.1631, 0.7318, 0.8572], ["O", 0.3019, 0.3825, 0.6609], ["O", 0.7915, 0.9769, 0.3217], ["Hf", 0.3824, 0.4993, 0.3525], ["O", 0.8647, 0.3856, 0.0538], ["O", 0.6719, 0.021, 0.6545], ["O", 0.6965, 0.7206, 0.3086], ["Pr", 0.0549, 0.5859, 0.2374], ["O", 0.9636, 0.5467, 0.676], ["Hf", 0.4697, 0.4754, 0.6983], ["O", 0.721, 0.1559, 0.046], ["O", 0.9996, 0.1427, 0.0669], ["Hf", 0.5581, 0.7168, 0.8731], ["O", 0.7692, 0.384, 0.3446], ["O", 0.905, 0.6973, 0.1131], ["O", 0.7672, 0.6581, 0.5645], ["Hf", 0.134, 0.4692, 0.5765], ["Hf", 0.5899, 0.6806, 0.4917], ["Hf", 0.7269, 0.3113, 0.1691], ["Hf", 0.3987, 0.0033, 0.9558], ["O", 0.2174, 0.9956, 0.9552], ["O", 0.8547, 0.606, 0.8703], ["O", 0.4238, 0.0447, 0.6053], ["Hf", 0.8404, 0.8038, 0.248], ["O", 0.3453, 0.3217, 0.2486], ["Hf", 0.7378, 0.4935, 0.9673], ["Hf", 0.3528, 0.7934, 0.2196], ["O", 0.0365, 0.3157, 0.6061], ["O", 0.0945, 0.933, 0.4811], ["O", 0.0038, 0.482, 0.4347], ["O", 0.5896, 0.872, 0.4849], ["O", 0.5354, 0.0615, 0.8486], ["O", 0.1866, 0.8184, 0.1536], ["O", 0.9933, 0.9093, 0.9853], ["O", 0.2025, 0.8963, 0.6916], ["Hf", 0.1213, 0.9777, 0.1216], ["Hf", 0.8463, 0.786, 0.9593], ["O", 0.7985, 0.1325, 0.8115], ["O", 0.6202, 0.5452, 0.8185], ["O", 0.4157, 0.1583, 0.0478], ["O", 0.9653, 0.7348, 0.3519], ["O", 0.8479, 0.2024, 0.262], ["O", 0.2785, 0.1692, 0.7582], ["Hf", 0.4355, 0.334, 0.0735], ["Pr", 0.4281, 0.1123, 0.2743], ["O", 0.4235, 0.5774, 0.5376], ["O", 0.4677, 0.6927, 0.323], ["O", 0.2636, 0.6094, 0.2378], ["O", 0.8043, 0.3598, 0.5787], ["O", 0.0713, 0.3605, 0.2254], ["O", 0.6806, 0.6755, 0.0131], ["Hf", 0.092, 0.934, 0.8232], ["O", 0.5306, 0.2888, 0.723], ["O", 0.5697, 0.736, 0.6796], ["Hf", 0.8498, 0.069, 0.1352], ["O", 0.1673, 0.6529, 0.5864], ["Hf", 0.646, 0.208, 0.862], ["O", 0.4602, 0.7117, 0.0569], ["O", 0.3375, 0.9177, 0.3527], ["O", 0.4307, 0.8512, 0.8341], ["O", 0.3902, 0.4037, 0.896], ["O", 0.4486, 0.3392, 0.4815], ["Hf", 0.9056, 0.252, 0.7185], ["Hf", 0.9149, 0.3153, 0.4295], ["Hf", 0.6238, 0.3562, 0.4479], ["Hf", 0.8261, 0.9636, 0.7306], ["O", 0.428, 0.9381, 0.1249], ["Hf", 0.0327, 0.3226, 0.0441], ["O", 0.0354, 0.2959, 0.8524], ["O", 0.0446, 0.1875, 0.4014], ["O", 0.6947, 0.4951, 0.1465], ["O", 0.7834, 0.8972, 0.0899], ["O", 0.6102, 0.3432, 0.987], ["O", 0.3984, 0.6188, 0.8034], ["Hf", 0.2236, 0.3197, 0.8278], ["O", 0.4423, 0.5011, 0.1503], ["Hf", 0.1905, 0.261, 0.3211], ["O", 0.7823, 0.3666, 0.8125], ["O", 0.2275, 0.4234, 0.4261]]}, "run_times": ["r²SCAN and HSE06 on the channel's crystal in our DFT code (4 atoms): 11 s on 16 vCPUs (Intel Xeon).", "melt, quench and vibrations of the glass with PET-MAD, 6 runs (106 atoms): 1,609 to 2,094 s each on 4 vCPUs (AMD EPYC).", "r²SCAN relaxation of the glass in our DFT code, 6 runs (106 atoms): 144 to 896 s each on 16 vCPUs (AMD EPYC, Intel Xeon).", "levels of the glass in our DFT code, once with HSE06 and twice with dielectric-dependent PBE0, 6 runs (106 atoms): 739 to 2,829 s each on 16 vCPUs (Intel Xeon).", "melt and quench of the insulator on the channel with PET-MAD, 10 runs (283 atoms): 890 to 1,595 s each on 16 vCPUs (AMD EPYC, Intel Xeon).", "r²SCAN relaxation of the stack in our DFT code, 10 runs (373 atoms): 545 to 998 s each on 16 vCPUs (Intel Xeon)."]}